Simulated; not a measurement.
{"fragment": "CH3CH2I", "formula": "C2H5I", "covered_by": "O*, 12 in the cell, or 10.7 a nm²", "face": "Mo(110)", "about": "Part of a network of reactions for the thermal atomic layer deposition of Mo on itself. The slab was cut from the crystal at rev-vdW-DF2's lattice (a = 3.149 Å), and is 6.7 Å thick, with its lowest 50% of atoms held. In rev-vdW-DF2's tests of this slab with Cl, CO and an adatom, a finer k-mesh than the energies' moved an energy of adsorption by up to 0.03 eV (1.5%), a wider cell (where the site was the same) by 0.02 eV (0.8%), and more held layers by 0.02 eV (0.9%), where the percentages are of those energies' mean size. ", "method": "Plane-wave PAW DFT in our DFT code. rev-vdW-DF2 made the structures and vibrations, from starts that learned potentials proposed, and r²SCAN+rVV10, optB88-vdW and RPBE are single points on those structures. optB88-vdW is close kin to rev-vdW-DF2, so their agreement shows little. RPBE has no dispersion, so it binds large fragments too weakly, to the slab and to each other. A star marks what is adsorbed. Energies are electronic, with no zero-point energy unless they say so. PET-MAD ran with D3 dispersion. The slab is Mo64, with its lowest 32 atoms held, in a cell of 1.12 nm² by 25 Å, with a dipole correction. Its k-mesh is 2×2 shifted for structures and 3×3 for energies, which are extrapolated from a Gaussian smearing of 0.2 eV. Each energy had a search for lower electronic states. rev-vdW-DF2's also tested for a magnet, and the other methods have spin only where it found one. In a bond or a structure the slab's atoms are marked (s) and the layer's (l), and z is from the slab's highest atom under the layer alone. Atoms count as bonded within 1.22 times the sum of their covalent radii plus 0.1 Å, and hollows of different stacking aren't told apart. Wavenumbers are with the slab held still, so by the reduced mass the stretch of a bond to one of its atoms is too low, by up to about half where that atom is much the lighter. The layer is held still too, so the stretch of a heavy atom's bond to one of its light atoms can be several times too low. The layer's copies are spectators, and whatever the equation names is added to them. Every structure has that same count, which stay whole on the slab but are arranged anew, and its energy is taken against the layer alone, as its own search arranged it, which needn't be the lowest way. What is added can squeeze the spectators into the rest of a small cell, which can cost more than on a wide face at this coverage. Only a metal atom that is added, bare or in a complex, may bond to spectators, and not if one of its ligands is their like. Any other bond to one counts as another species, and so as another step. Whether such a layer would form, or last at a process's temperature, isn't tested here.", "the_layer_alone_in_rev-vdW-DF2": {"copies_by_their_bonds": {"O to 3 Mo": 11, "O to 4 Mo": 1}}, "known_errors": ["Against 9 binding energies of H, O and small molecules on Ru, Rh and Ir, derived from measurements, the mean absolute error was 0.33 eV (29% of the mean size) in rev-vdW-DF2, 0.49 (43%) in r²SCAN+rVV10, 0.33 (29%) in optB88-vdW and 0.29 (25%) in RPBE. In rev-vdW-DF2, all of them were too strong. RPBE's error is mostly that of NH₃ and two alkanes, which it binds too weakly or not at all. In rev-vdW-DF2, 7 differences between them of over 0.2 eV (0.61 on average) were 25% off, and 100% had the right sign. So rev-vdW-DF2 missed our pass mark (0.2 eV and 25%, with differences under 50% off and 85% right in sign). Trends between faces are barely tested. No measured case had a halogen, a precursor or a large ligand, or was on Mo or a compound.", "That check is of clean faces. Among spectators only two values were checked, water's binding among O on Ru and CO's barrier to burning among O on Rh (with 0.44 of a layer, against the measured 0.5), and the mean absolute error was 0.18 eV (20% of the mean size) in rev-vdW-DF2, 0.33 (37%) in r²SCAN+rVV10, 0.18 (21%) in optB88-vdW and 0.27 (30%) in RPBE. These are too few for a pass.", "A lower arrangement may exist. A fragment that is no step's reactant has seldom had such a start.", "Of 161 random states and tops on covered faces, a search twice as long from another seed found one lower by over 0.1 eV for 29 (18%), by 1.12 eV at most, and only a higher one for 25. It found one for 1 of the 2 that had none.", "In 14 random cases with no spin in the narrower cells, VASP's r²SCAN+rVV10 gave the saddles' heights over their two ends within 0.008 eV of this program's on average (1.0% of their mean size), and 0.04 eV at worst."], "search": "The learned potential PET-MAD relaxed 72 starts, and then 32 changes to the lowest. Another learned potential relaxed the lowest again. DFT relaxed 5 of the proposed structures.", "reaction": "CH3CH2I(g) → CH3CH2I*", "its_energy_eV": {"covered": {"rev-vdW-DF2": -1.23, "r²SCAN+rVV10": -1.31, "optB88-vdW": -1.27, "RPBE": -0.27, "range": "1.04 eV, 102% of their mean size (0.08 eV without RPBE)", "signs": "agree"}, "clean": {"rev-vdW-DF2": -1.41, "r²SCAN+rVV10": -1.55, "optB88-vdW": -1.41, "RPBE": -0.56}}, "rise_from_the_clean_face_eV": {"rev-vdW-DF2": 0.18, "r²SCAN+rVV10": 0.24, "optB88-vdW": 0.14, "RPBE": 0.29, "range": "0.15 eV, 71% of their mean size (0.10 eV without RPBE)", "signs": "agree"}, "in_rev-vdW-DF2": {"bonded": "I to 3 Mo", "bonded_on_the_clean_face": "I to 2 Mo", "bonds_to_the_slab_Å": {"I8–Mo(s)": [2.89, 2.96, 3.26]}, "own_bonds_Å": {"C1–H2": 1.1, "C1–H3": 1.1, "C1–H4": 1.1, "C1–C5": 1.5, "C5–H6": 1.1, "C5–H7": 1.1, "C5–I8": 2.27}, "bader_charge_e": 0.19, "bader_charges_e": {"C1": 0.03, "H2": 0.03, "H3": 0.01, "H4": 0.06, "C5": -0.12, "H6": 0.09, "H7": 0.05, "I8": 0.03}, "work_function_eV": {"the_layer_alone": 5.94, "with_it": 4.8}, "wavenumbers_cm-1": "28 53 66 80 93 124 220 239 381 722 919 927 1034 1151 1207 1357 1415 1422 1445 2931 2994 3004 3038 3077", "to_the_nearest_spectators_Å": ["H6–O(l) 2.27", "I8–O(l) 3.30", "I8–O(l) 3.45"], "structure_Å": "C1 0.00 0.00 4.26; H2 0.94 0.18 4.82; H3 -0.76 -0.35 4.98; H4 0.20 -0.79 3.53; C5 -0.39 1.29 3.59; H6 0.32 1.64 2.83; H7 -0.68 2.10 4.27; I8 -2.30 1.01 2.40; Mo(s) -3.91 -0.16 -0.19; Mo(s) -2.27 2.51 -0.08; Mo(s) -1.24 -0.01 -0.17; O(l) 1.79 1.77 1.10; O(l) 0.06 -0.89 1.08; O(l) -0.98 3.82 0.90"}, "run_times": ["a search for a fragment's layers with the learned potential PET-MAD (89 atoms): 1,288 s on 16 vCPUs (AMD EPYC).", "anneals by molecular dynamics, and relaxations with a learned potential, and not DFT (76 atoms): 125 s on one shared H100.", "relaxations with a learned potential, and not DFT, 2 runs (76 to 84 atoms): 1 to 2 s each on one shared H100.", "rev-vdW-DF2 relaxation of a slab in our DFT code, 10 runs (76 to 84 atoms): 40 to 901 s each on 16 vCPUs (AMD EPYC, Intel Xeon).", "rev-vdW-DF2 single point on a slab in our DFT code, with a search for lower electronic states, 5 runs (76 to 84 atoms): 20 to 1,153 s each on 16 vCPUs (AMD EPYC, Intel Xeon).", "a search for a fragment's poses with the learned potential PET-MAD (72 atoms): 280 s on 16 vCPUs (AMD EPYC).", "a search for a fragment's poses among spectators with the learned potential PET-MAD (84 atoms): 215 s on 16 vCPUs (AMD EPYC).", "r²SCAN+rVV10 single point on a slab in our DFT code, with a search for lower electronic states, 2 runs (76 to 84 atoms): 150 to 839 s each on 16 vCPUs (AMD EPYC, Intel Xeon).", "optB88-vdW single point on a slab in our DFT code, with a search for lower electronic states, 2 runs (76 to 84 atoms): 68 to 161 s each on 16 vCPUs (AMD EPYC, Intel Xeon).", "RPBE single point on a slab in our DFT code, with a search for lower electronic states, 2 runs (76 to 84 atoms): 35 to 58 s each on 16 vCPUs (AMD EPYC).", "rev-vdW-DF2 force constants of an adsorbate by finite differences in our DFT code, 2 runs (84 atoms): 1,215 to 1,325 s each on 16 vCPUs (Intel Xeon)."]}